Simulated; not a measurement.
{"material": "amorphous Si₆₀Mg₂₁Ti₁₂B₇ oxide", "family": "silicate glasses and oxynitrides", "design": {"base": "Si", "second": "Ti", "second_percent": 12, "third": "B", "third_percent": 7, "fourth": "Mg", "fourth_percent": 21, "nitrogen": 0}, "nominal_atomic_percent": {"B": 2.54, "Mg": 7.62, "O": 63.7, "Si": 21.78, "Ti": 4.36}, "method": "One cell of this glass, which learned potentials quenched from the melt and DFT then relaxed. One cell's values scatter about the glass's. Springs kept the hot anions from pairing. So fast a quench leaves more disorder than a real glass has, and the composition may really crystallise or unmix. VASP then calculated the cells in r²SCAN+rVV10 at one k-point, without spin. A cell counts as relaxed if no force is over 0.15 eV/Å. A learned potential proposes how the ions follow a strain or a field, and directions in which it slides are pinned. That can leave one cell's modulus a fifth too high. The moduli are Voigt's averages, an upper bound. Neighbours are counted within 1.32 times the cation's usual distance to its three nearest anions, and their means are over the cations. The mean bond length averages each kind of bond's median. The formation energy is from the elements' crystals and molecules, whose runs had their own cutoff and k-meshes, with no correction. The electrons' responses are plain r²SCAN's. The spectrum is of independent electrons on a finer mesh, with the empty bands raised by HSE06's shift. Tauc's line is fitted where α is 30,000 to 100,000 per cm, and no gap is given where it ends well below the cells' lowest transitions. The index is at 633 nm, from ε∞ in a finite field, with that spectrum's dispersion.", "check_against_measurements": {"summary": "Against measurements on dense films and bulk glasses of oxides and oxynitrides, this method's mean error, and its root-mean-square error in a change, were: density 1% low and 5% (45 cases); Young's modulus 18% low and 21% (29 cases); index 1% high and 3% (34 cases); dielectric constant κ 3% low and 37% (76 cases); Tauc gap 13% low and 23% (31 cases, and 1 with no value). Over amorphous materials of all sorts, they were 1% high and 2% for 50 bond lengths, and 1% high and 13% for 53 coordination numbers. No formation energy or thermal conductivity was compared.", "properties": {"density": {"bar": "met", "least_change_taken_as_resolved": "12%"}, "Young's modulus": {"bar": "missed, with an error in a change of 21% (23% among films), against a bar of 11% and 64% for predicting no change", "least_change_taken_as_resolved": "26%"}, "refractive index": {"bar": "missed, with an error in a change of 4.1% among films, against a bar of 3.5% and 19% for predicting no change", "least_change_taken_as_resolved": "7%"}, "dielectric constant κ": {"bar": "missed, with an error in a change of 37% (45% among films), against a bar of 15% and 90% for predicting no change", "least_change_taken_as_resolved": "57%"}, "Tauc gap": {"bar": "missed, with an error in a change of 23%, against a bar of 9% and 39% for predicting no change", "least_change_taken_as_resolved": "26%"}, "mean bond length": {"bar": "missed, with an error in a change of 2.7% among films, against a bar of 2% and 22% for predicting no change", "least_change_taken_as_resolved": "4%"}, "mean coordination number": {"bar": "missed, with an error in a change of 13% (15% among films), against a bar of 10% and 69% for predicting no change", "least_change_taken_as_resolved": "17%"}}}, "atoms_in_the_cell": {"B": 2, "Mg": 8, "O": 63, "Si": 22, "Ti": 4}, "density_g_per_cm3": 2.729, "youngs_modulus_gpa": 91.918, "mean_coordination": 4.222, "mean_bond_length_angstrom": 1.748, "formation_energy_ev_per_atom": -2.997, "bulk_modulus_gpa": 63.102, "shear_modulus_gpa": 36.556, "failures": [], "structure_from_the_learned_potential": {"cubic_cell_side_angstrom": 10.744, "positions_angstrom": {"B": [[3.466, 3.783, 5.399], [6.336, 0.667, 1.104]], "Mg": [[4.587, 1.058, 9.604], [1.32, 3.307, 7.63], [1.843, 0.513, 8.321], [2.026, 5.778, 4.772], [4.161, 6.707, 0.524], [3.059, 5.911, 7.8], [9.212, 4.638, 1.004], [6.615, 3.38, 0.716]], "O": [[8.106, 7.65, 3.511], [10.413, 9.848, 3.774], [8.81, 2.674, 7.501], [8.039, 7.75, 6.066], [4.396, 6.142, 2.312], [4.241, 3.261, 9.855], [10.185, 5.543, 10.356], [6.013, 1.523, 0.118], [7.978, 10.072, 4.521], [3.936, 1.033, 7.657], [0.755, 7.47, 9.745], [5.267, 0.41, 5.184], [1.499, 5.036, 8.594], [3.151, 1.584, 0.582], [4.568, 4.791, 7.686], [6.299, 2.014, 6.961], [9.814, 6.315, 2.07], [0.97, 9.087, 5.821], [0.003, 1.112, 0.878], [7.313, 6.395, 8.852], [4.362, 9.803, 9.916], [8.486, 2.758, 0.842], [2.09, 4.006, 0.721], [8.821, 5.15, 4.275], [8.306, 7.511, 0.131], [6.667, 3.635, 8.894], [5.367, 3.637, 2.505], [2.931, 8.308, 1.0], [2.481, 7.009, 6.31], [2.139, 10.54, 2.202], [7.386, 4.544, 6.464], [9.599, 1.182, 5.383], [6.883, 9.728, 9.166], [1.28, 10.269, 9.981], [1.945, 2.352, 9.208], [2.339, 9.246, 7.977], [6.324, 10.059, 0.986], [9.111, 8.477, 8.472], [6.268, 5.47, 4.175], [0.4, 1.508, 7.396], [5.932, 8.588, 4.875], [3.822, 4.753, 4.465], [4.16, 1.258, 3.002], [1.829, 8.259, 3.444], [10.088, 6.099, 7.761], [5.856, 7.727, 0.016], [10.523, 7.182, 4.464], [3.332, 7.132, 9.383], [9.281, 10.553, 10.062], [3.568, 9.36, 5.737], [7.405, 5.249, 0.749], [4.277, 2.662, 5.446], [1.916, 2.419, 2.803], [7.114, 2.982, 4.424], [1.434, 5.083, 3.13], [2.317, 4.032, 6.063], [4.209, 9.351, 3.192], [5.394, 5.458, 10.239], [10.511, 3.45, 1.974], [6.683, 1.184, 2.343], [10.543, 9.063, 1.021], [8.722, 0.096, 7.551], [9.19, 1.207, 2.909]], "Si": [[7.406, 4.519, 4.819], [4.738, 9.634, 4.695], [9.67, 2.052, 1.636], [4.968, 5.066, 3.276], [0.321, 6.002, 9.078], [2.736, 2.919, 10.453], [5.846, 9.305, 10.367], [7.287, 3.218, 7.435], [2.806, 9.077, 2.418], [10.692, 10.418, 0.13], [6.955, 6.444, 10.477], [9.291, 6.545, 3.582], [0.526, 8.632, 4.343], [2.369, 8.608, 6.496], [9.604, 1.333, 6.987], [5.195, 4.38, 9.058], [9.286, 0.209, 4.15], [2.82, 1.255, 2.156], [8.47, 9.909, 8.84], [7.525, 8.527, 4.747], [4.866, 1.47, 6.432], [1.353, 3.832, 2.217]], "Ti": [[8.517, 7.002, 7.657], [9.997, 7.382, 0.503], [2.505, 8.603, 9.802], [5.718, 2.062, 3.528]]}}, "structure_relaxed_by_dft": {"cubic_cell_side_angstrom": 10.735, "positions_angstrom": {"B": [[3.464, 3.78, 5.395], [6.339, 0.664, 1.105]], "Mg": [[4.579, 1.07, 9.596], [1.32, 3.305, 7.623], [1.846, 0.513, 8.309], [2.032, 5.765, 4.78], [4.145, 6.696, 0.521], [3.078, 5.925, 7.806], [9.194, 4.636, 0.988], [6.598, 3.38, 0.714]], "O": [[8.086, 7.634, 3.505], [10.395, 9.842, 3.766], [8.808, 2.66, 7.511], [8.042, 7.752, 6.062], [4.404, 6.144, 2.307], [4.239, 3.257, 9.844], [10.175, 5.545, 10.343], [6.006, 1.522, 0.119], [7.959, 10.067, 4.511], [3.926, 1.028, 7.653], [0.768, 7.47, 9.737], [5.263, 0.408, 5.183], [1.523, 5.034, 8.602], [3.149, 1.597, 0.591], [4.57, 4.78, 7.667], [6.297, 2.007, 6.967], [9.797, 6.304, 2.062], [0.953, 9.082, 5.826], [0.011, 1.122, 0.869], [7.307, 6.388, 8.842], [4.356, 9.804, 9.915], [8.468, 2.758, 0.831], [2.087, 4.02, 0.723], [8.819, 5.136, 4.272], [8.298, 7.513, 0.132], [6.667, 3.632, 8.901], [5.369, 3.63, 2.509], [2.922, 8.302, 1.0], [2.48, 7.003, 6.31], [2.13, 10.541, 2.201], [7.384, 4.531, 6.468], [9.586, 1.191, 5.369], [6.885, 9.711, 9.15], [1.292, 10.265, 9.973], [1.945, 2.347, 9.201], [2.345, 9.237, 7.974], [6.337, 10.044, 0.979], [9.12, 8.45, 8.476], [6.261, 5.463, 4.191], [0.408, 1.5, 7.383], [5.915, 8.573, 4.881], [3.817, 4.749, 4.457], [4.155, 1.268, 3.013], [1.821, 8.259, 3.445], [10.095, 6.087, 7.748], [5.843, 7.717, 0.005], [10.505, 7.177, 4.464], [3.343, 7.129, 9.383], [9.282, 10.54, 10.051], [3.546, 9.366, 5.72], [7.389, 5.244, 0.75], [4.28, 2.661, 5.447], [1.904, 2.429, 2.804], [7.117, 2.974, 4.416], [1.426, 5.098, 3.131], [2.311, 4.025, 6.057], [4.207, 9.345, 3.181], [5.379, 5.453, 10.23], [10.496, 3.458, 1.96], [6.678, 1.18, 2.348], [10.545, 9.056, 1.027], [8.728, 0.079, 7.535], [9.181, 1.21, 2.894]], "Si": [[7.406, 4.511, 4.823], [4.73, 9.625, 4.689], [9.659, 2.056, 1.624], [4.969, 5.062, 3.274], [0.334, 6.001, 9.071], [2.731, 2.928, 10.447], [5.845, 9.295, 10.352], [7.289, 3.208, 7.444], [2.797, 9.074, 2.417], [10.692, 10.412, 0.133], [6.944, 6.441, 10.466], [9.28, 6.536, 3.578], [0.513, 8.629, 4.342], [2.359, 8.604, 6.49], [9.602, 1.324, 6.975], [5.191, 4.375, 9.047], [9.267, 0.215, 4.138], [2.814, 1.265, 2.163], [8.474, 9.888, 8.827], [7.511, 8.518, 4.743], [4.863, 1.468, 6.432], [1.344, 3.844, 2.217]], "Ti": [[8.519, 6.986, 7.647], [9.989, 7.38, 0.507], [2.52, 8.609, 9.799], [5.723, 2.051, 3.539]]}}, "run_times": ["melt and quench on the learned potential PET-MAD-S 1.6 (with VASP's single points, to correct its pressure), 6 runs (97 to 102 atoms): 6,916 to 9,325 s each on 4 vCPUs (AMD EPYC).", "r²SCAN+rVV10 relaxation in VASP, 6 runs (97 to 102 atoms): 204 to 2,173 s each on 16 vCPUs (AMD EPYC, Intel Xeon).", "r²SCAN response to a field in VASP, 4 runs (97 to 99 atoms): 732 to 3,331 s each on 16 vCPUs (AMD EPYC, Intel Xeon).", "r²SCAN+rVV10 force constants in VASP, 4 runs (97 to 99 atoms): 486 to 1,079 s each on 16 vCPUs (AMD EPYC, Intel Xeon).", "r²SCAN+rVV10 elastic constants in VASP, 6 runs (97 to 102 atoms): 813 to 2,807 s each on 16 vCPUs (AMD EPYC, Intel Xeon).", "HSE06 levels in VASP, 4 runs (97 to 99 atoms): 111 to 194 s each on 16 vCPUs (AMD EPYC, Intel Xeon).", "r²SCAN optical spectrum in VASP, 4 runs (97 to 99 atoms): 344 to 688 s each on 16 vCPUs (AMD EPYC, Intel Xeon).", "r²SCAN response to a field in VASP (again, by damped steps, as the Born charges had missed their sum rule), 3 runs (97 to 99 atoms): 2,098 to 3,444 s each on 16 vCPUs (AMD EPYC)."]}